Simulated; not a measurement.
{"property": "capture of carriers at a defect's level", "host": "4H-SiC", "formula": "SiC", "space_group": "P6_3mc", "defect": "N on a site of C next to Si on a site of C", "symbol": "N_C–Si_C", "level": "(0/-1)", "lies_on": "the hexagonal site of C and the quasi-cubic site of C", "series": ["Capture at the levels of N_C–Si_C in 4H-SiC", "Capture at the (0/-1) level of N_C in 4H-SiC, alone and with a neighbouring defect", "Capture at the (0/-1) level of Si_C in 4H-SiC, alone and with a neighbouring defect"], "method": "Every value is calculated by DFT, and not measured, in our plane-wave PAW DFT code. Each is under its method's name: the screened hybrid HSE06; DD-r²SCAN, which is r²SCAN with a share of 1/ε∞ = 0.151 of unscreened exact exchange; the middle-range hybrid HISS; or plain r²SCAN, whose gap is too narrow. The cell has 160 sites, on r²SCAN's lattice, with a shifted 2×2×2 k-mesh and smooth cutoffs centred on 480 eV (HSE06 and HISS) and 510 eV (DD-r²SCAN and r²SCAN). Each charge's start came from a search of many sites, shapes and spins in r²SCAN and HSE06, on an earlier build. HSE06 relaxed those starts. To find two states that a downhill path joins, one charge's structure is then given the other charge and relaxed. Each method relaxed both states at those spins, and followed each along the line through the minima, with closed shells kept unpolarised. Lower electronic states were searched for at both minima's structures, and not at the other points. The points take a looser SCF tolerance than the default, which moved a test's energy by under 0.2 meV. Where the carrier leaves its orbital on the defect, the difference of the two curves is extended as a straight line. Levels have Kumagai and Oba's correction (Phys. Rev. B 89, 195205), and count from that method's own band edges. The ions beyond the cell are added, as a second vibration that a point charge displaces, to the relaxation energies, Huang–Rhys factors, light, barriers and cross-sections. Cross-sections follow Alkauskas, Yan and Van de Walle (Phys. Rev. B 90, 075202), on each method's anharmonic curves. All take HSE06's electron–phonon coupling with the bands within 26 meV of the edge, uncorrected for the cell's charge, and a point charge's Sommerfeld factor at HSE06's harmonic mean mass. That analysis is by our own code. There is no spin–orbit coupling, dispersion term, vibrational entropy or narrowing of the gap by vibrations.", "lab_check": {"result": "This kind missed most of the marks that were set before it was compared with measurements. Only its levels passed. The figures are HSE06's, mostly for Si, Ge and GaN, and no gate oxide or silicon nitride was checked.", "levels": "Passed in HSE06 and DD-r²SCAN, and missed in the other two. 55 of 57 were found, and missed by 0.13 eV on average (10% of the gap), and by up to 0.67. DD-r²SCAN's missed by 0.13, HISS's by 0.18 and r²SCAN's by 0.28. Differences within a host missed by 0.14 eV, which is 90% of their mean size, though those over 0.2 eV had the right sign in 93% of pairs. The only three in oxides (Ga₂O₃ and ZnO) were all about 0.4 eV too shallow (34 to 71% of their depth). HSE06's gaps of GaN and AlN are 8% too narrow, and the other hybrids' 5 to 16% too wide. Oxides' gaps may be further off.", "relaxation_energies": "Missed. 20 were too large by 0.17 eV on average (53% of the measured mean), as an offset and not a factor, and the other hybrids' were larger still. In GaN about 0.07 eV of that comes from how the measured ones are defined. Changes within a host were good to 28%, and those over 0.1 eV had the right sign in 96% of pairs. Ten phonon energies were 37% too low, largely as they leave out the ions beyond the cell.", "light": "Missed. All 16 energies were too low, by 0.45 eV on average (17%; DD-r²SCAN's missed by 12% and HISS's by 11%) and by up to 1.3 in ZnO, though changes over 0.2 eV within a host all had the right sign. Ten widths in GaN were within 11% on average, but their order was unreliable.", "cross_sections": "Missed badly. 30 of 44 got a value. The 16 that release under three times their relaxation energy were off by a median factor of 10, and by up to 10⁵. The other 14 were off by a median factor of about 6,000, and by up to 10¹⁰ or more, nearly all too low, as were all 7 at attractive centres.", "barriers": "Missed. The cross-sections' own had a value for only 11, which missed by 0.02 eV on average, or as much as their size. Of the 16 classical barriers on the curves, 8 were under 0.1 eV, and the rest were 0.12 to 2.3 eV. So a high barrier or a small cross-section here doesn't show that the real capture is slow."}, "known_error": "A random sample, of 69 levels of 25 defects, was repeated in HSE06 in a cell about twice as large, at one k-point. In gaps over 2 eV the levels moved by 0.3% of the gap on average, the relaxation energies by 1.5% of their mean and the barriers by 5% of theirs. In narrower gaps those were 1.3%, 7% and 27%, the last mostly in a few cases. Cross-sections typically moved under twofold, but at worst by over 10⁵ (in Ge). By the later, fuller set of those repeats, about one in nine distances between the minima, and one in seven Huang–Rhys factors, moved by 10% or more. Searching 26 crossings in all coordinates changed their barriers by about 20% of their mean, and lowered 5 by over 0.1 eV. In a small cell, VASP's HSE06 repeated 172 sums of the two relaxation energies to 0.3% of their mean in the wider gaps, and to 0.5% in the narrower. In one more it ended in another electronic state, and was 55% higher. A barrier that rests on an extended curve is rough. Searching 61 defects again, with three times the random moves, found a lower state at 7 of their 183 stable charges (4%).", "definitions": "Q is the mass-weighted distance along the straight line from the higher charge's minimum (x = 0) to the lower's (x = 1). A charge's relaxation energy is its energy at the other's structure above its own minimum. Its phonon energy is from the cell's curvature along Q about that minimum, and its Huang–Rhys factor counts the phonons in its relaxation. A barrier on the curves is the least classical energy at which the two states meet, with the carrier at its band's edge. Tunnelling or a crossing off the line can make a real activation energy far lower, and a repulsive centre's field adds to it. Marcus's is (released − λ)²/4λ, for the mean relaxation energy λ, where the two are within twofold. A capture is inverted if it releases more than the final charge's relaxation energy. Light's energies are vertical ones, between the level and that band's edge. They're given where they lie in the gap and both charges keep the carrier on the defect, and don't show that it glows. A width is at half height, for a Gaussian. It takes one vibration along the line for all those in the cell, and so is narrower than they would give wherever soft and stiff ones both take part. A cross-section is for direct capture by many phonons alone, into one final structure, and is the coefficient over √(3kT/m), with the density-of-states mass. It leaves out capture through excited or hydrogen-like states, other vibrations, Auger capture and light, so a real one can be far larger. The carrier is taken to be in its band, though many oxides trap holes by themselves. A host's atom between the sites, with an empty site beside it, has sometimes just swung aside by about 1 Å, with its bonds whole. A small v is a vacancy.", "notes_with_values_in_HSE06_unless_they_name_another_method": ["Some of these results are doubtful; see the notes after them."], "band_gap_eV": {"HSE06": 3.14, "DD-r²SCAN": 3.5, "HISS": 3.68, "r²SCAN": 2.61}, "level_above_valence_band_eV": {"HSE06": 3.07, "DD-r²SCAN": 3.26, "HISS": 3.42, "r²SCAN": 2.69}, "distance_between_the_minima_u½Å": {"HSE06": 2.28, "DD-r²SCAN": 2.08, "HISS": 2.42, "r²SCAN": 1.8}, "longest_move_of_an_atom_Å": {"HSE06": 0.3, "DD-r²SCAN": 0.27, "HISS": 0.33, "r²SCAN": 0.21}, "part_of_each_relaxation_energy_from_ions_beyond_the_cell_eV": 0.09, "states": [{"charge": 0, "net_spin_μB": 1, "structure_in_HSE06": "One N lies on a 4-fold site of C, with 4 Si at 1.87 to 1.92 Å. One Si lies on a 4-fold site of C, with 4 Si at 2.15 to 2.19 Å. Those two atoms are 3.09 Å apart.", "relaxation_energy_eV": {"HSE06": 0.98, "DD-r²SCAN": 0.99, "HISS": 1.18, "r²SCAN": 0.76}, "phonon_energy_meV": {"HSE06": 35, "DD-r²SCAN": 42, "HISS": 41, "r²SCAN": 37}, "Huang_Rhys_factor": {"HSE06": 26.0, "DD-r²SCAN": 22.0, "HISS": 27.0, "r²SCAN": 19.0}}, {"charge": -1, "net_spin_μB": 0, "structure_in_HSE06": "One N lies 0.41 Å from a 4-fold site of C, with 4 Si at 1.75 to 2.27 Å. One Si lies on a 4-fold site of C, with 4 Si at 2.17 to 2.21 Å. Those two atoms are 3.10 Å apart. Of the host's other atoms, these have drawn together: Si–Si from 3.08 to 2.48 Å.", "relaxation_is_a_rough_one_from_an_extended_curve_in": "HSE06, DD-r²SCAN, HISS and r²SCAN", "relaxation_energy_eV": {"HSE06": 0.49, "DD-r²SCAN": 0.54, "HISS": 0.7, "r²SCAN": 0.37}, "phonon_energy_meV": {"HSE06": 38, "DD-r²SCAN": 39, "HISS": 41, "r²SCAN": 37}, "Huang_Rhys_factor": {"HSE06": 11.0, "DD-r²SCAN": 12.0, "HISS": 16.0, "r²SCAN": 8.1}}], "electron_capture": {"reaction": "N_C–Si_C(0) + e⁻ → N_C–Si_C(-1)", "centre": "neutral", "energy_released_eV": {"HSE06": 0.07, "DD-r²SCAN": 0.24, "HISS": 0.26, "r²SCAN": -0.09}, "barrier_rests_on_an_extended_curve_in": "DD-r²SCAN", "barrier_on_the_curves_eV": {"DD-r²SCAN": 0.06}, "Marcus's_barrier_eV": {"DD-r²SCAN": 0.09, "HISS": 0.12}, "absorbed_light_that_frees_the_carrier_eV": {"HSE06": 1.05, "DD-r²SCAN": 1.23, "HISS": 1.43, "r²SCAN": 0.67}, "direct_multiphonon_cross_section_at_300_K_cm²": {"HSE06": 3.3e-16, "DD-r²SCAN": 1.1e-14, "HISS": 1.4e-15, "r²SCAN": 2.3e-17}, "its_range_among_the_hybrids_in_decades": 1.5, "in_HSE06": {"coupling_eV_per_u½Å": 0.11, "coupling_taken_at": "N_C–Si_C(-1)", "Sommerfeld_factor_at_300_K": 1.0, "coefficient_at_300_K_cm³_per_s": 6.4e-09, "cross_section_cm²": {"150 K": 1.6e-17, "450 K": 1.1e-15}, "its_activation_energy_near_300_K_eV": 0.09}}, "hole_capture": {"reaction": "N_C–Si_C(-1) + h⁺ → N_C–Si_C(0)", "centre": "attractive", "energy_released_eV": {"HSE06": 3.07, "DD-r²SCAN": 3.26, "HISS": 3.42, "r²SCAN": 2.69}, "barrier_rests_on_an_extended_curve_in": "HSE06, DD-r²SCAN, HISS and r²SCAN", "Marcus's_barrier_eV": {"DD-r²SCAN": 2.05, "HISS": 1.64}, "emitted_light_eV": {"HSE06": 2.09, "DD-r²SCAN": 2.27, "HISS": 2.25, "r²SCAN": 1.94}, "its_width_at_0_K_eV": {"HSE06": 0.51, "DD-r²SCAN": 0.53, "HISS": 0.54, "r²SCAN": 0.5}, "doubts_on_the_cross_section": "In HSE06 the capture releases over three times its relaxation energy, where one vibration gives far too little, and other routes usually take over. An attractive centre often captures much faster through its hydrogen-like states.", "direct_multiphonon_cross_section_at_300_K_cm²": {"HSE06": "under 1e-24", "DD-r²SCAN": "under 1e-24", "HISS": "under 1e-24", "r²SCAN": 1.9e-24}, "in_HSE06": {"coupling_eV_per_u½Å": 0.024, "coupling_taken_at": "N_C–Si_C(-1)", "Sommerfeld_factor_at_300_K": 13.0}}, "agreement_between_methods": {"the_level_lies": {"in the gap's upper half": "HSE06, DD-r²SCAN and HISS", "outside the gap": "r²SCAN"}, "the_lower_barrier_on_the_curves_is": {"the electron's": "HSE06, DD-r²SCAN, HISS and r²SCAN"}, "the_electron's_capture_is": {"not inverted": "HSE06, DD-r²SCAN, HISS and r²SCAN"}, "the_hole's_capture_is": {"inverted": "HSE06, DD-r²SCAN, HISS and r²SCAN"}, "range_of_λ_among_the_hybrids_as_percent_of_its_mean": 26}, "atoms_in_HSE06": {"orbital_that_takes_the_carrier": "By Löwdin's projections at x = 0.5 and one k-point, which can make like atoms differ, it has 23% on Si5 (mostly p), 12% on N1 (mostly p) and 9% on Si3 (mostly p), and 11% on the half of the atoms that is furthest from the defect.", "bonds_and_near_distances_that_change_most_Å_from_0_to_-1": ["Si5–N1 1.919 → 2.268", "Si3–Si5 2.764 → 2.475", "Si5–Si10 2.789 → 2.639", "Si5–Si9 2.780 → 2.633", "Si3–C1 1.899 → 2.037", "Si2–N1 1.875 → 1.754"], "columns": "atom | place at x = 0, in Å from the defect's middle | move to x = 1, in Å | moments at x = 0 and 1, in μB", "nearest_atoms": ["N1 | 0.00 0.84 1.29 | 0.00 -0.17 0.24 | 0.07 0.00", "Si1 | 0.00 -0.84 -1.29 | 0.00 0.13 0.06 | 0.01 0.00", "Si2 | 1.55 -0.07 1.83 | -0.01 -0.03 0.05 | 0.03 0.00", "Si3 | 0.00 2.66 1.77 | 0.00 -0.11 -0.18 | 0.09 0.00", "Si4 | -1.55 -0.07 1.82 | 0.01 -0.03 0.05 | 0.03 0.00", "Si5 | 0.00 1.22 -0.59 | 0.00 0.19 -0.02 | 0.17 0.00", "Si6 | 1.74 -1.93 -0.64 | -0.03 0.03 0.01 | 0.01 0.00", "Si7 | -1.74 -1.94 -0.65 | 0.02 0.03 0.00 | 0.01 0.00", "Si8 | 0.00 -0.92 -3.48 | 0.00 0.02 0.04 | 0.00 0.00", "C1 | 0.00 2.61 3.67 | 0.00 -0.01 -0.05 | 0.01 0.00", "C2 | -1.59 1.79 -1.37 | -0.05 0.03 -0.07 | 0.04 0.00", "C3 | 1.60 1.80 -1.37 | 0.05 0.03 -0.07 | 0.04 0.00", "Si9 | -1.54 3.53 -0.72 | -0.01 0.00 0.00 | 0.05 0.00", "Si10 | 1.55 3.54 -0.73 | 0.01 0.00 0.00 | 0.04 0.00"]}, "curves_in_HSE06": {"columns": "x | Q in u½Å | the cell's energy in eV above its own minimum, of N_C–Si_C(0) | of N_C–Si_C(-1). Brackets mark a point that the curve leaves out, as one charge's electrons are changing their state there or before it, and a dash one that wasn't obtained.", "points": ["-1.36 | -3.09 | 2.611 | –", "-1.09 | -2.48 | 1.437 | –", "-0.87 | -1.98 | 0.775 | –", "-0.42 | -0.95 | 0.130 | (0.521)", "0.00 | 0.00 | 0.000 | (0.336)", "0.25 | 0.57 | 0.050 | 0.252", "0.50 | 1.14 | 0.208 | 0.149", "0.75 | 1.71 | 0.485 | 0.047", "1.00 | 2.28 | 0.888 | 0.000", "1.46 | 3.32 | 1.943 | 0.234", "1.71 | 3.91 | 2.693 | 0.621", "2.03 | 4.64 | (3.762) | 1.414", "2.36 | 5.39 | – | 2.608"]}, "host_crystal": {"primitive_cell_Å": ["3.0779 0.0000 0.0000", "-1.5390 2.6655 0.0000", "0.0000 0.0000 10.0772"], "supercell_matrix": [[0, 4, 0], [2, -1, -1], [-5, -2, 0]], "nearest_image_Å": 12.3, "means_over_directions_in_r²SCAN": {"optical_permittivity": 6.64, "static_permittivity": 10.0, "mean_longitudinal_optical_phonon_meV": 121}, "masses_of_one_band_and_valley_in_HSE06": {"electron": {"density_of_states": 0.35, "harmonic_mean": 0.34}, "hole": {"density_of_states": 1.6, "harmonic_mean": 0.68}}}, "notes_on_the_results": {"notes_with_values_in_HSE06_unless_they_name_another_method": ["N_C–Si_C(0) is never the lowest charge (a negative U), by at least 0.04 eV: +1 and -1 are equal at 3.11 eV from the valence band's edge.", "In r²SCAN the level lies outside the gap, so one of the two charges would give up its carrier to a band."]}, "run_times": ["HSE06 relaxation and search for lower electronic states in our DFT code, 3 runs (160 atoms): 24 to 33 s each on one H100.", "HSE06 in our DFT code: both charges' relaxations, the points of both curves, and the searches for lower electronic states (160 atoms): 193 s on one H100.", "HSE06 relaxation of the perfect supercell, and band edges in the primitive cell, in our DFT code (160 atoms): 14 s on one H200.", "HSE06 electron–phonon couplings with the band edges in our DFT code (160 atoms): 145 s on one H100.", "DD-r²SCAN in our DFT code: both charges' relaxations, the points of both curves, and the searches for lower electronic states (160 atoms): 293 s on one H100.", "DD-r²SCAN relaxation of the perfect supercell, and band edges in the primitive cell, in our DFT code (160 atoms): 15 s on one H200.", "HISS in our DFT code: both charges' relaxations, the points of both curves, and the searches for lower electronic states (160 atoms): 245 s on one H100.", "HISS relaxation of the perfect supercell, and band edges in the primitive cell, in our DFT code (160 atoms): 38 s on one H200.", "r²SCAN in our DFT code: both charges' relaxations, the points of both curves, and the searches for lower electronic states (160 atoms): 1,282 s on 32 vCPUs (AMD EPYC 9755).", "r²SCAN relaxation of the perfect supercell, and band edges in the primitive cell, in our DFT code (160 atoms): 17 s on 32 vCPUs (AMD EPYC)."]}